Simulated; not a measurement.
{"formula": "K3PuSi2O7", "space_group": "Cmcm", "property": "effective masses", "method": {"name": "r²SCAN without spin–orbit coupling or phonons, as the bare bands' conductivity masses, averaged over each edge's carriers at 300 K", "program": "The DFT code and BoltzTraP2 26.3.1"}, "notes": ["A carrier's mass is the harmonic mean over directions.", "The distance to the next band is the least at one k-point, among the states within 0.1 eV of the edge.", "A density-of-states mass is that of one band with both spins which would hold as many carriers.", "The moments are held in their order, which a real crystal may have lost at 300 K. Another order, even of nearly the same energy, can halve or double a heavy mass.", "Values are capped at 50 mₑ. A heavier mass is only rough, and the interpolation's noise can make it far too light.", "In reality an actinide's 5f bands are much changed by spin–orbit coupling and by correlation, which are left out, so the figures for any edge that is made of them are only a rough guide.", "Coordinates of k are in the reciprocal axes of the conventional cell.", "The remaining notes are on the crystal's structure and ground state.", "A partly filled 5f shell has several states in r²SCAN, and a calculation can end in one that is up to 0.1 eV per atom above the lowest, with another gap and another ranking of the magnetic orders. An order of the 5f electrons can distort a crystal far more here than it really does: in our tests it strained a cubic one by 3.5%.", "r²SCAN puts the filled 5f levels of plutonium too high and the empty ones too low, so the real gap may be much wider than r²SCAN's, as it was by 1.5 to 2 eV in our tests of three dioxides.", "With spin–orbit coupling a gap in r²SCAN is usually too narrow, so it needn't be nearer the real one than the gap without.", "r²SCAN can choose the wrong magnetic order, or give one to a crystal that really has none."], "caution": "Some of these results are doubtful; see the notes after them.", "values": {"electron_mass_mₑ": 1.3, "electron_masses_by_direction_mₑ": {"along a": 1.1, "along b": 1.4, "along c": 1.6}, "electron_density_of_states_mass_mₑ": 0.63, "effective_density_of_conduction_states_at_300_K_per_cm3": 1.3e+19, "conduction_bottom_at": "Γ", "distance_to_the_next_conduction_band_of_its_spin_eV": 0.02, "distance_to_the_conduction_bottom_of_the_other_spin_eV": 0.07, "hole_mass_mₑ": "over 50", "hole_masses_by_direction_mₑ": {"along c": "over 50", "along a": "over 50", "along b": "over 50"}, "hole_density_of_states_mass_mₑ": 27, "effective_density_of_valence_states_at_300_K_per_cm3": 3.6e+21, "valence_top_at": "zone-boundary point k = (0.5, 0.5, 0)", "distance_to_the_next_valence_band_of_its_spin_eV": 0.0, "distance_to_the_valence_top_of_the_other_spin_eV": "over 3"}, "structure": {"cell": {"a": 5.856, "b": 10.134, "c": 14.24}, "sites": [["K", "4c", 0, 0.0259, 0.25], ["K", "8f", 0, 0.3248, 0.593], ["Pu", "4a", 0, 0, 0], ["Si", "8f", 0, 0.343, 0.1361], ["O", "4c", 0, 0.3085, 0.25], ["O", "8f", 0, 0.2008, 0.0832], ["O", "16h", 0.2276, 0.4264, 0.1097]], "relaxed_in": "r²SCAN", "starting_structure": "a guess, made by putting other elements into another crystal's structure, and relaxing or resizing it with learned potentials"}, "ground_state": {"method": "r²SCAN", "program": "dft", "energy_above_hull_meV_per_atom": 0, "magnetic_order": "ferromagnetic", "kind_of_order_is_decided_in_this_method": false}, "notes_on_the_results": {"notes": ["The valence band comes within 0.02 eV of its top at Γ too.", "Holes, whose edge lies at the zone-boundary point k = (0.5, 0.5, 0): 430 mₑ along c, 850 along a and 1900 along b, with a harmonic mean of 750. Their band comes within 0.02 eV of that edge at Γ, where the gap counts as direct. Their density-of-states mass, that of one band with both spins which would hold as many carriers as all their valleys do, is 27.4 mₑ. At the edge's own wavevector, the next band of its spin lies 0.01 eV lower. Among the states within 0.1 eV of the edge, that vertical distance falls to zero. The other spin's edge lies about 3.12 eV lower.", "The gap of these bands, 1.13 eV, is well under HSE06's, 2.82, so their edges may be other states than the real ones, or have other shapes.", "The interpolation failed our checks on a uniform k-mesh of 147 points, so these masses are from one of 384, with any finer points near the band edges.", "The remaining notes are on the crystal's structure and ground state.", "The crystal's relaxation began in space group P6_3/mmc with 26 atoms in the primitive cell, and didn't keep that symmetry.", "The ground state's moments on plutonium are the spins alone, without the orbital moments that spin–orbit coupling brings. The real moments on plutonium, and their order, may be quite different, or they may vanish.", "The magnetic order is undecided, since the lowest states are too close to rank with confidence."], "on_the_method": {"known_error": "We have no test on magnets or on bands as narrow as its holes', whose masses depend strongly on the functional, and whose real carriers often hop as small polarons."}}, "run_times": {"this_property": ["r²SCAN single point with band energies, 14 runs (26 atoms, 96 k-points, spin-polarised): from 30 s (bands at 1 k-point) to 4.5 min (bands at 337 k-points) on 16 vCPUs, summing to 27 min.", "BoltzTraP2, band interpolation and Boltzmann transport, 2 runs (26 atoms, 16 bands): 22 s (200 irreducible k-points) and 35 s (572 irreducible k-points) on 4 vCPUs (AMD EPYC).", "Together these used 7.3 vCPU-hours."]}}